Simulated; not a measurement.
{"material": "amorphous Si₈₅Al₁₅ oxynitride with 50% N", "nominal_atomic_percent": {"Al": 5.91, "N": 30.31, "O": 30.31, "Si": 33.46}, "how_its_cells_were_made": "The learned potential PET-MAD-S 1.6 cooled 6 melts of about 100 atoms (starting temperature 3700 to 4300 K) at 81 to 95 K/ps, with its pressure corrected to DFT's, to 45% of their starting temperature, and then to 300 K in a few ps. VASP, in r²SCAN+rVV10 without spin, then relaxed each glass's atoms and volume at 0 K. Springs kept the hot anions from pairing. So fast a quench leaves more disorder than a real glass has, and the composition may really crystallise or unmix.", "cell": "Number 6 of 6. One cell's values scatter about the glass's.", "atoms_in_the_cell": {"Al": 5, "N": 31, "O": 31, "Si": 35}, "structure": {"method": "A learned potential's quench, last relaxed in r²SCAN+rVV10 by our DFT code.", "cubic_cell_side_angstrom": 10.603, "positions_angstrom": {"Al": [[7.52, 8.04, 3.72], [10.18, 2.84, 0.28], [3.62, 3.67, 6.45], [9.58, 8.52, 6.14], [4.42, 1.71, 1.57]], "N": [[3.98, 5.06, 0.12], [5.18, 5.69, 3.11], [1.42, 2.94, 0.11], [1.67, 6.24, 7.26], [4.01, 3.37, 2.13], [9.59, 2.3, 7.65], [4.3, 9.2, 1.88], [6.22, 3.35, 9.19], [6.55, 4.68, 1.27], [5.33, 7.47, 0.04], [4.05, 5.53, 6.04], [8.11, 4.89, 7.53], [8.8, 3.75, 9.99], [9.89, 2.63, 4.73], [9.36, 0.94, 0.54], [1.44, 9.07, 5.31], [6.41, 9.42, 4.34], [8.29, 0.49, 5.78], [10.31, 10.1, 6.97], [1.5, 8.56, 8.62], [3.64, 8.34, 6.71], [7.93, 6.2, 3.49], [9.52, 3.1, 1.98], [7.29, 9.44, 10.13], [2.78, 0.82, 1.68], [9.72, 8.05, 4.18], [1.76, 3.59, 6.3], [3.8, 2.18, 10.25], [1.46, 2.93, 3.59], [9.81, 7.3, 7.51], [3.67, 10.09, 4.1]], "O": [[10.44, 5.15, 3.62], [8.16, 7.03, 10.52], [4.13, 3.11, 4.76], [7.22, 8.4, 1.99], [7.08, 2.19, 0.92], [2.55, 10.58, 7.44], [6.74, 3.62, 3.91], [8.09, 1.14, 3.18], [8.39, 0.15, 8.61], [10.06, 6.94, 1.77], [2.75, 5.15, 3.69], [5.88, 1.33, 5.35], [2.62, 4.24, 8.66], [3.5, 7.5, 4.23], [6.41, 9.86, 7.15], [0.0, 4.61, 8.29], [0.25, 6.63, 9.88], [5.86, 5.77, 8.49], [1.4, 9.21, 2.65], [5.74, 0.77, 9.1], [4.22, 2.46, 7.57], [2.35, 8.44, 0.45], [5.52, 0.81, 2.54], [3.65, 6.81, 8.68], [7.85, 7.52, 6.06], [6.02, 3.76, 6.41], [10.23, 0.03, 3.89], [3.99, 9.43, 9.42], [1.44, 1.1, 5.56], [10.09, 8.98, 10.48], [1.38, 0.22, 10.08]], "Si": [[6.49, 4.4, 7.85], [1.41, 4.58, 7.56], [2.85, 9.99, 2.55], [8.45, 1.77, 1.74], [6.8, 5.06, 3.0], [9.23, 0.78, 7.23], [9.59, 6.49, 3.3], [4.96, 2.17, 8.95], [3.98, 5.97, 4.34], [0.68, 7.11, 8.31], [4.77, 6.18, 9.65], [0.4, 9.22, 3.93], [5.81, 2.9, 5.02], [7.22, 3.58, 0.04], [10.43, 3.52, 3.32], [3.0, 3.57, 3.44], [3.14, 8.81, 5.1], [6.92, 8.02, 0.46], [9.24, 3.74, 8.34], [1.24, 9.21, 10.14], [5.2, 9.98, 3.22], [3.34, 6.67, 7.06], [6.75, 10.24, 8.69], [0.97, 2.57, 5.23], [2.88, 3.76, 10.19], [4.03, 8.64, 0.32], [9.14, 1.12, 4.41], [9.73, 7.23, 0.24], [8.83, 10.27, 10.25], [3.05, 9.17, 8.09], [1.27, 10.39, 6.43], [2.21, 1.41, 0.23], [6.69, 10.53, 5.63], [4.83, 4.77, 1.62], [8.47, 6.45, 7.08]]}}, "density": {"method": "The volume that VASP's r²SCAN+rVV10 gave after the learned potential's quench.", "known_error": "It was 4% from the measured density (root mean square) in 45 oxide glasses and dense films.", "g_per_cm3": 2.85}, "thermal_conductivity": {"method": "Calculated by the harmonic theory of Allen and Feldman, in r²SCAN+rVV10 without spin, by our plane-wave PAW DFT code. That relaxed the cell's atoms again at its volume, to 0.003 eV/Å, and found its force constants by perturbation theory, at 500 eV and Γ. They were interpolated to 4×4×4 wavevectors, with the long-ranged forces of the Born charges. A mode's diffusivity sums its couplings to the others by the heat flux, and we gave that sum's delta function a Gaussian's standard deviation of 1.7 meV, which is four spacings of the lower half of the modes. The modes have Bose–Einstein statistics, and the structure is frozen at every temperature. Anharmonicity, the long free paths of sound waves, any electrons' heat and a film's interfaces are left out.", "known_error": "It usually reads low, and it failed its check on films. For about 55 bulk oxide glasses at room temperature, it gave a median 0.8 of the measured value, and 0.65 to 1.1 for eight in ten. About a quarter of those were measured as diffusivities, which we multiplied by our own heat capacities. For 19 oxide and nitride films the median was 0.8 too, but that range was 0.5 to 1.6, and it predicted the changes between one laboratory's films no better than assuming none. In–Zn and In–Ga–Zn oxides read 0.45 to 0.75, and no oxide of Hf or Zr could be checked. Other temperatures are nearly unchecked, and the cold values can be much lower still, as Si₃N₄'s was at 100 K.", "at_300_k_w_per_m_k": 1.18, "along_x_y_and_z_at_300_k_w_per_m_k": [1.15, 1.15, 1.24], "by_temperature_w_per_m_k": {"100 K": 0.466, "150 K": 0.722, "200 K": 0.918, "250 K": 1.07, "300 K": 1.18, "400 K": 1.33, "500 K": 1.43, "600 K": 1.49}}, "dielectric_response": {"method": "Perturbation theory in r²SCAN+rVV10 by our DFT code, on a shifted 2×2×2 mesh, with the ions' part from the harmonic modes at Γ. One soft mode can dominate that part in a cell.", "known_error": "These weren't themselves checked against measurements. In 356 oxide cells both constants were a median 2% above those of a method in VASP, whose static constant erred by about 25% against measured oxides. That one was 1.6 to 1.8 times too high for five of nine films with much La or Zr, and only 0.4 to 0.6 of the four highest measured constants, those of Nb₂O₅, SrTa₂O₆, LaLuO₃ and a bismuth borate.", "electronic_dielectric_constant": 3.26, "static_dielectric_constant": 7.03, "mean_born_charges_e": {"Al": 2.8, "N": -2.23, "O": -1.9, "Si": 3.26}}, "run_times": ["r²SCAN+rVV10 relaxation, perturbation theory with a field and Allen–Feldman sums in our DFT code (102 atoms): 366 s on 16 vCPUs (AMD EPYC)."]}